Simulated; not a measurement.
{"formula": "Cu3Au12In", "space_group": "P4/mmm", "property": "orbital make-up of the electronic states", "method": {"name": "r²SCAN, with Löwdin's projections of the states", "program": "our DFT code", "known_error": "In our tests on 61 crystals, our DFT code and VASP agreed within 0.05 eV on a centre and 1 point on a share nine times in ten, but another choice of orbitals often changes a share by 10 to 60% of itself, and typically moves a centre by 0.1 eV, or by 0.3 for an early metal's d and 0.7 for a metal's p."}, "notes": ["Our DFT code projects the states on free atoms' orbitals, made orthogonal by Löwdin's method, and our own script averages over energy, so counts and shares are approximate.", "A shell's centre is the mean energy of the middle 80% of its filled states, over all its element's atoms, and its marks are the means around their 10% and 90% points. Its count includes its share of the bonds, so a formally empty shell has one too.", "Energies are from the Fermi level, and states are counted down to −12 eV, or −17 for In 5s and In 5p. A shell may have gaps between its marks, so its centre is a mean and needn't be a level. Weight in a distant band can pull a mark far out, and the centre too.", "Densities of states are of both spins, and are converged to about 5%, except beside narrow peaks and in dips. Those at the Fermi level are averaged over about 0.1 eV, so beside a steep edge they take in its tail.", "These states are calculated without spin–orbit coupling, which would split Au 5d and In 5p."], "caution": "Some of these results are doubtful; see the notes after them.", "values": {"filled_shells": {"Cu 3d": {"electrons_per_atom": 9.8, "centre_eV": -2.29, "lower_mark_eV": -4.0, "upper_mark_eV": -1.7}, "Au 5d": {"electrons_per_atom": 9.7, "centre_eV": -4.66, "lower_mark_eV": -6.5, "upper_mark_eV": -2.5}, "In 5s": {"electrons_per_atom": 1.4, "centre_eV": -6.23, "lower_mark_eV": -9.5, "upper_mark_eV": -1.1}, "In 5p": {"electrons_per_atom": 2.4, "centre_eV": -4.44, "lower_mark_eV": -7.9, "upper_mark_eV": -0.5}}, "states_at_the_fermi_level_per_eV_per_atom": 0.31, "mean_states_per_eV_per_atom_in_ranges_from_the_fermi_level": {"−1.5 to 0 eV": 0.3, "−0.3 to 0 eV": 0.32, "0 to 0.3 eV": 0.3, "0 to 1.5 eV": 0.28}, "shares_at_the_fermi_level_percent": {"Au 5d": 27, "In 5p": 10, "Cu 3d": 5, "In 5s": 2, "the rest": 56}, "states_at_the_fermi_level_per_eV_per_atom_of_its_element": {"Cu 3d": 0.08, "Au 5d": 0.11, "In 5s": 0.12, "In 5p": 0.49}}, "structure": {"cell": {"a": 4.067, "c": 16.155}, "sites": [["Cu", "1a", 0, 0, 0], ["Cu", "2g", 0, 0, 0.2422], ["Au", "1c", 0.5, 0.5, 0], ["Au", "1d", 0.5, 0.5, 0.5], ["Au", "2h", 0.5, 0.5, 0.2428], ["Au", "4i", 0, 0.5, 0.1212], ["Au", "4i", 0, 0.5, 0.3648], ["In", "1b", 0, 0, 0.5]], "relaxed_in": "r²SCAN", "starting_structure": "a calculated one from the Alexandria database"}, "ground_state": {"method": "r²SCAN", "program": "our DFT code", "energy_above_hull_meV_per_atom": 20, "magnetic_order": "none"}, "notes_on_the_results": {"notes": ["Within 1.5 eV of the Fermi level the density of states, per eV and atom and averaged over about 0.1 eV, is highest (0.37) at −1.10 eV. Within 1.5 eV of the Fermi level it is lowest (0.20) at −0.60 eV.", "The rest of the states lies in shells that aren't named, such as most elements' outer s, or in no orbital, as between the atoms. At the Fermi level it is so large that the named shells are a poor description. Most metals' empty p shells aren't projected on, so their neighbours' counts and shares take in part of that weight."]}, "run_times": {"this_property": ["Our DFT code, r²SCAN single point with density of states (16 atoms, 243 k-points, 1,024-point k-mesh for the density of states): 25 s on 16 vCPUs (AMD EPYC)."]}}